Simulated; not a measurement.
{"formula": "La2YAlC", "space_group": "P4/mmm", "property": "Bader charges", "method": {"name": "r²SCAN, with Bader's analysis of the density", "program": "our DFT code", "known_error": "In our tests on over 100 crystals, our DFT code's and VASP's mean charges of an element differed by 0.01 e in the median, and by about 0.3 e at most, in perchlorates, where our DFT code's match a calculation with all the electrons."}, "notes": ["A Bader charge is not an oxidation state: in a salt it's usually smaller, and in an alloy it also counts how the atoms share the space.", "Our own script averages the atoms' charges, and gives any maximum of the density on a bond between two like atoms of a non-metal or metalloid to those atoms.", "Electrons between the atoms, as in an electride, count as an atom's unless the density has a maximum there."], "values": {"mean_charges_e": {"La": 1.31, "Y": 1.53, "Al": -2.02, "C": -2.13}, "mean_basin_volumes_Å3": {"La": 25.2, "Y": 19.3, "Al": 45.8, "C": 18.8}}, "structure": {"cell": {"a": 5.22, "c": 4.931}, "sites": [["La", "2e", 0, 0.5, 0.5], ["Y", "1a", 0, 0, 0], ["Al", "1c", 0.5, 0.5, 0], ["C", "1b", 0, 0, 0.5]], "relaxed_in": "r²SCAN", "starting_structure": "a calculated one from the Alexandria database"}, "ground_state": {"method": "r²SCAN", "program": "our DFT code", "energy_above_hull_meV_per_atom": 61, "magnetic_order": "none"}, "run_times": {"this_property": ["Our DFT code, r²SCAN single point with Bader charges (5 atoms, 640 k-points): 16 s on 4 vCPUs (Intel Xeon)."]}}